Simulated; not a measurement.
{"formula": "Al2S2IBr", "space_group": "Cm", "property": "spin–orbit splittings at the band edges", "method": {"name": "r²SCAN with spin–orbit coupling", "program": "dft", "known_error": "In our tests on 11 semiconductors with no atom heavier than tellurium, r²SCAN's split-off energies were typically 5% under the measured ones (in Carrier and Wei, arXiv:cond-mat/0403409), while its gaps are usually too narrow, and its spin splittings have had only one test against measurement (Sakano et al., arXiv:1205.3005)."}, "notes": ["The bands, and so the gap, were made self-consistent with spin–orbit coupling, with no atom moved.", "Coordinates of k are in the reciprocal axes of the conventional cell.", "The remaining notes are on the crystal's structure and ground state.", "The gap in r²SCAN+rVV10 is typically 20 to 30% too narrow, by our tests."], "values": {"r²SCAN_gap_without_the_coupling_eV": 2.28, "r²SCAN_gap_with_the_coupling_eV": 2.21, "valence_top_at": "near k = (0.08, 0, 0)", "conduction_bottom_at": "near k = (0.5, 0, 0.08)", "valence_spin_splitting_meV": 3, "valence_spin_splitting_coefficient_α_eV_Å": 0.11, "conduction_spin_splitting_meV": 1}, "structure": {"cell": {"a": 14.27, "b": 3.761, "c": 6.837, "beta": 112.67}, "sites": [["Al", "2a", 0, 0, 0], ["Al", "2a", 0.3523, 0, 0.0949], ["S", "2a", 0.5274, 0, 0.21], ["S", "2a", 0.824, 0, 0.8848], ["I", "2a", 0.2831, 0, 0.3744], ["Br", "2a", 0.0667, 0, 0.7498]], "relaxed_in": "r²SCAN+rVV10", "starting_structure": "a calculated one from the Open Quantum Materials Database"}, "ground_state": {"method": "r²SCAN+rVV10", "program": "dft", "energy_above_hull_meV_per_atom": 35, "magnetic_order": "none"}, "notes_on_the_results": {"notes": ["Without the coupling, neither edge is a threefold level that lies clear of the other bands, so no split-off energy is given.", "Spins at the valence edge: the band's two branches lie 3.3 meV apart. The edge lies 0.040 Å⁻¹ from Γ, where time reversal makes them meet, and under 1 meV higher than the band there. Near Γ they part by 2αk, with a linear coefficient α of 0.11 eV Å along [0 1 0], 0.06 roughly along [1 0 3], and next to nothing at right angles to both. The edge was found in a direction in which α is under 0.05 eV Å. The spins mix Rashba's pattern with Dresselhaus's. Their component along any one axis makes up at most 83% of their squared length, with each direction of k weighted by its splitting squared. But the spin–orbit field that splits the branches keeps less to one axis than the spins do, since they follow it more fully along some axes than along others. The field's share, which is the largest α² over the sum of α² along α's three principal axes, is 80%, and counts as the overall share. Rashba's pattern makes up 66% of the spins' squared length, with the same weights.", "Spins at the conduction edge: the band's two branches lie within 1 meV of each other. The edge is a valley away from the k-points at which time reversal makes them meet, so it has no linear coefficient."]}, "run_times": {"this_property": ["r²SCAN single point, 2 runs (6 atoms): 9 s (60 k-points) and 19 s (240 k-points) on 4 vCPUs (Intel Xeon).", "r²SCAN single point with band energies, 3 runs (6 atoms, 60 k-points): from 9 s (bands at 22 k-points) to 21 s (bands at 112 k-points) on 4 vCPUs (Intel Xeon), summing to 41 s.", "r²SCAN+SOC single point with band energies (6 atoms, 60 k-points, with a search for the band edges over many further k-points): 17 s on 16 vCPUs (Intel Xeon).", "Together these used 9.1 vCPU-minutes."]}}